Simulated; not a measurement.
{"formula": "Y2SiO5", "space_group": "C2/c", "property": "doping limits", "method": {"name": "r²SCAN supercells of the charged native defects, at one k-point, corrected for their size, and set against HSE06's band edges, with the energies of some that come near setting a limit from a larger supercell of 192 atoms", "program": "VASP 6.6.1, with our DFT code for the band edges and the permittivity, and pydefect 0.10.1 for the correction", "known_error": "Where two crystals' limits differed by 0.75 eV or more, the one with the lower value had reached the higher measured carrier density in 26 of 26 p-type pairs, mostly against three oxides, and 36 of 47 n-type ones, and in wide gaps the limits can be too hopeful by 0.7 eV or more."}, "notes": ["The limits are from vacancies of Y, Si and O; the vacancy of a whole SiO₄ ion; interstitial Y, Si and O; the antisites O on Y, O on Si, Y on O, Si on O, Si on Y and Y on Si. Of the sites of O, only three were calculated. Net charges are in brackets, with any spin. With its electrons paired, each is taken at its usual charges, or, if it has none, at growing charges of both signs, up to one that is too great for it, and beyond 4 only as far as its ions' full charges lead. Unpaired electrons are tried where one of those states has a level for them. A listed state needn't be the defect's stable one anywhere in the gap, and at a high charge may include carriers that the host traps beside it. No molecular ion was calculated as an interstitial. The supercell has 96 atoms, and its images lie 10.4 Å apart. There, at one mean-value k-point, away from Γ, VASP relaxed 167 defect structures with PBEsol, and then, with r²SCAN, each defect's best at each charge that it held. A relaxation stops, often at its first step in the second functional, once it is predicted to gain under 4 meV more in the first or 8 meV in the second, and that gain is counted. One that runs out of steps may have up to 50 meV left. The size correction (after Kumagai and Oba) uses a static permittivity of 10.0 to 12.0 by axis.", "A limit is the Fermi level at which the first of these native defects costs nothing, and says nothing of whether a dopant dissolves or is shallow.", "The remaining notes are on the crystal's structure and ground state.", "The gap in r²SCAN is typically 20 to 30% too narrow, by our tests."], "caution": "Some of these results are doubtful; see the notes after them.", "structure": {"cell": {"a": 14.431, "b": 6.739, "c": 10.426, "beta": 122.2}, "sites": [["Y", "8f", 0.0367, 0.2446, 0.4653], ["Y", "8f", 0.1416, 0.1234, 0.8352], ["Si", "8f", 0.1814, 0.4094, 0.3075], ["O", "8f", 0.0178, 0.0954, 0.8974], ["O", "8f", 0.0898, 0.4978, 0.1415], ["O", "8f", 0.1191, 0.2133, 0.3206], ["O", "8f", 0.2036, 0.1466, 0.6751], ["O", "8f", 0.2005, 0.4319, 0.9371]], "relaxed_in": "r²SCAN", "starting_structure": "a measured one from the Crystallography Open Database"}, "values": {"host_band_gap_eV": 6.51, "p_type_limit_above_valence_band_eV": 1.08, "n_type_limit_below_conduction_band_eV": 0.56, "growth_for_these_limits": "the best for each doping"}, "ground_state": {"method": "r²SCAN", "program": "our DFT code", "energy_above_hull_meV_per_atom": 0, "magnetic_order": "none"}, "notes_on_the_results": {"notes": ["Aligned by the mean electrostatic potential, HSE06's valence-band top lies 0.76 eV below r²SCAN's, and its conduction-band bottom 0.29 eV above r²SCAN's, whose gap is 5.45 eV with the supercell's settings. The chemical potentials are bounded by the crystal's competing phases, calculated in our DFT code with r²SCAN at 0 K, and by O₂ at 1000 K and 1 bar, with free energies from CODATA and the NIST-JANAF tables. Any lower form of its own formula is ignored.", "With r²SCAN, VASP also relaxed the defects that come within 0.2 eV of setting a limit in a larger supercell, of 192 atoms whose images lie 13.5 Å apart, and corrected them likewise. That changed their energies by +0.07 eV for the O vacancy (2+), +0.08 eV for interstitial O (2−), +0.03 eV for the Y vacancy (3−) and −0.16 eV for O on Y (5−). The results include those changes, while the structures and the other defects' energies are the first cell's. The first cell alone gave a p-type limit of 1.11 eV and an n-type limit of 0.61 eV. In our tests, doubling the cell once more moved such defects' pinning levels by 0.03 eV on average, either way, and by 0.16 at most.", "p-type limit: 1.08 eV, counted from the valence-band top into the gap. With the Fermi level there, the O vacancy (2+) costs nothing. This is in the growth that favours p-type doping most, with chemical potentials, counted from the elements at 0 K, of −8.03 eV for Y, −7.69 eV for Si and −1.10 eV for O, in equilibrium with O₂ gas at 1000 K and 1 bar and solid Y₂O₃ from the Materials Project.", "In that growth, with the Fermi level at the valence-band top, the formation energies, in the order in which the donors would pin it, are −2.15 eV for the O vacancy (2+), −2.54 eV for interstitial Y (3+), −3.03 eV for the SiO₄ vacancy (4+), −3.02 eV for interstitial Si (4+), −3.24 eV for Y on O (5+), −1.87 eV for Si on O (6+), −0.20 eV for Y on O (4+, spin 1/2), −0.02 eV for the SiO₄ vacancy (3+, spin 1/2), 0.94 eV for Si on O (5+, spin 1/2), 1.70 eV for Si on O (4+), 1.43 eV for interstitial Si (3+, spin 1/2), 3.09 eV for Y on O (3+), 2.39 eV for interstitial Y (2+, spin 1/2), 1.24 eV for Si on Y (+), 4.79 eV for Si on O (3+, spin 1/2), 5.98 eV for O on Y (3+), 4.39 eV for O on Si (2+), 2.42 eV for the O vacancy (+, spin 1/2), 5.32 eV for O on Y (2+, spin 3/2), 7.20 eV for Y on O (2+, spin 1/2), 8.00 eV for Si on O (2+), 5.64 eV for O on Si (+, spin 1/2), 6.33 eV for O on Y (+), 11.79 eV for Si on O (+, spin 1/2) and 12.26 eV for Y on O (+). Where a defect costs more at a greater charge, by these energies it never takes that charge with the Fermi level in the gap. For a lower form of Y on O (3+) and a lower form of Si on O (6+) there is only a rough estimate from PBEsol, by which each would pin the Fermi level later. Around the O vacancy (2+), its nearest Si (at first 1.63 Å away) moves about 0.9 Å outwards.", "n-type limit: 0.56 eV, counted from the conduction-band bottom into the gap. With the Fermi level there, interstitial O (2−) costs nothing. This is in the growth that favours n-type doping most, with chemical potentials, counted from the elements at 0 K, of −2.26 eV for Y, 0.00 eV for Si and −4.94 eV for O, in equilibrium with elemental Si and solid Y₂O₃ from the Materials Project.", "In that growth, with the Fermi level at the conduction-band bottom, the formation energies, in the order in which the acceptors would pin it, are −1.13 eV for interstitial O (2−), −1.67 eV for the Y vacancy (3−), −2.07 eV for O on Y (5−), −1.10 eV for the Si vacancy (4−), −0.47 eV for O on Si (6−), 1.22 eV for Si on O (4−), 1.39 eV for O on Y (4−, spin 1/2), 1.85 eV for O on Si (5−, spin 1/2), 1.16 eV for Si on O (3−, spin 1/2), 1.01 eV for Si on O (2−), 2.32 eV for the Si vacancy (3−, spin 1/2), 3.99 eV for O on Si (4−), 1.25 eV for Y on Si (−), 2.50 eV for the Y vacancy (2−, spin 1/2), 3.99 eV for O on Y (3−), 7.46 eV for Y on O (4−, spin 3/2), 7.09 eV for O on Si (3−, spin 1/2), 7.26 eV for Y on O (3−, spin 1), 2.49 eV for interstitial O (−, spin 1/2), 2.81 eV for Si on O (−, spin 1/2), 7.47 eV for Y on O (2−, spin 1/2), 7.57 eV for O on Y (2−, spin 1/2), 10.75 eV for O on Si (2−), 7.64 eV for Y on O (−, spin 1), 11.47 eV for O on Y (−) and 14.46 eV for O on Si (−, spin 1/2). Where a defect costs more at a greater charge, by these energies it never takes that charge with the Fermi level in the gap. Interstitial O (2−) has 1 Si at 1.72 Å and 3 Y at 2.42 to 2.56 Å, and one O atom has moved 1.1 Å away from it.", "HSE06 often falls short in a gap this wide. DD-RSH-CAM, a hybrid whose exact exchange follows the crystal's screening in r²SCAN, puts the band edges 8.3 eV apart, by our DFT code and without spin–orbit coupling. In oxides that is often 0.5 eV or more too wide. With its edges in place of HSE06's, the same defects would give a p-type limit of 2.32 eV and an n-type limit of 1.06 eV. In our tests on four oxides and nitrides, published n-type limits lay within about 0.2 eV of DD-RSH-CAM's, and three p-type ones between the two hybrids'.", "Interstitial Y (4+), O on Si (4+) and O on Si (3+) are left out, since each doesn't hold that charge here, and takes electrons from the valence band or from distant atoms. Whether a defect holds a charge was tested only in PBEsol or r²SCAN, so a state that is left out might be held with the Fermi level between r²SCAN's band edge and HSE06's. One of the runs for each of Si on O (4+), O on Y (5−) and O on Si (3−, spin 1/2) gave no usable energy, so a cheaper form may have been missed."]}, "run_times": {"this_property": ["Our DFT code, r²SCAN single point (32 atoms, 30 k-points): 17 s on 4 vCPUs (Intel Xeon 6975P-C).", "Our DFT code, HSE06 single point with band energies (32 atoms, 16 k-points, bands at 4 k-points): 2.1 min on 16 vCPUs (AMD EPYC).", "Our DFT code, r²SCAN single point with band energies (32 atoms, 60 k-points, bands at 4 k-points): 10 s on 16 vCPUs (AMD EPYC).", "Our DFT code, r²SCAN DFPT Γ-point phonons, permittivity and Born charges with their ground state (32 atoms, 30 k-points, further k-points of its own for the field's response): 86 s on 16 vCPUs (AMD EPYC).", "pydefect, finite-size charge corrections, 223 runs: 1 to 4 s each on 4 vCPUs, summing to 8.7 min.", "Our DFT code, r²SCAN DFPT permittivity and Born charges with their ground state (32 atoms, 30 k-points, further k-points of its own for the field's response): 14 s on 16 vCPUs (AMD EPYC).", "Our DFT code, RPA@r²SCAN dielectric matrix at one q-point with its ground state (32 atoms, 3 k-points, 1,790 empty bands, 150 eV screening cutoff): 66 s on 16 vCPUs (AMD EPYC).", "Our DFT code, DD-RSH-CAM single point (32 atoms, 16 k-points): 1.9 min on 16 vCPUs (AMD EPYC).", "Our DFT code, DD-RSH-CAM's screened stand-in single point with band energies (32 atoms, 16 k-points, bands at 4 k-points): 2.6 min on 16 vCPUs (AMD EPYC).", "Its runs, timed or not, include those on the perfect crystal, and any on an element, but not those behind its hull of competing phases."]}}